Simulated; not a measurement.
{"formula": "C12H20Cl2ORuS", "space_group": "P-1", "property": "band gap", "method": {"name": "HSE06, without phonons or spin–orbit coupling, but for the values that name the coupling", "program": "dft", "known_error": ""}, "notes": ["If this gap lies between the filled and the empty d levels of Ru, excitations within that shell can absorb light far below it.", "HSE06's band edges were sought on its k-mesh, at points where the ground state's bands lie at or near their edges, and where its own levels pointed to a narrower gap. So a place that symmetry doesn't fix is usually taken from those bands, and is only rough.", "Coordinates of k are in the reciprocal axes of the conventional cell."], "values": {"band_gap_eV": 3.62, "gap_type": "indirect, but nearly direct", "valence_top_at": "zone-boundary point k = (0, 0, 0.5)", "conduction_bottom_at": "zone-boundary point k = (0, 0.5, −0.5)", "least_direct_gap_eV": 3.65, "least_direct_gap_at": "near k = (−0.09, 0.25, 0.37)", "band_gap_with_spin_orbit_eV": 3.61}, "structure": {"cell": {"a": 7.693, "b": 9.149, "c": 10.727, "alpha": 108.56, "beta": 94.42, "gamma": 97.92}, "sites": [["Ru", "2i", 0.2066, 0.1849, 0.24], ["H", "2i", 0.0656, 0.3795, 0.6406], ["H", "2i", 0.0109, 0.8145, 0.4775], ["H", "2i", 0.0685, 0.646, 0.5116], ["H", "2i", 0.0498, 0.3647, 0.0359], ["H", "2i", 0.1224, 0.0889, 0.9435], ["H", "2i", 0.1476, 0.6504, 0.1222], ["H", "2i", 0.1932, 0.5711, 0.2488], ["H", "2i", 0.1789, 0.4953, 0.8822], ["H", "2i", 0.2047, 0.2964, 0.8396], ["H", "2i", 0.2524, 0.8989, 0.0213], ["H", "2i", 0.3225, 0.1227, 0.5201], ["H", "2i", 0.355, 0.3007, 0.6589], ["H", "2i", 0.3649, 0.628, 0.1641], ["H", "2i", 0.3587, 0.9912, 0.7068], ["H", "2i", 0.3867, 0.4487, 0.9215], ["H", "2i", 0.4063, 0.7236, 0.668], ["H", "2i", 0.4552, 0.4668, 0.2607], ["H", "2i", 0.5022, 0.2793, 0.5346], ["H", "2i", 0.5353, 0.8562, 0.1491], ["H", "2i", 0.4219, 0.9103, 0.289], ["C", "2i", 0.0311, 0.3088, 0.5362], ["C", "2i", 0.1916, 0.4105, 0.0494], ["C", "2i", 0.2262, 0.5738, 0.1522], ["C", "2i", 0.2292, 0.1307, 0.0253], ["C", "2i", 0.2438, 0.4122, 0.9148], ["C", "2i", 0.2824, 0.2962, 0.0936], ["C", "2i", 0.3049, 0.0224, 0.0694], ["C", "2i", 0.3674, 0.2489, 0.554], ["C", "2i", 0.418, 0.3446, 0.2018], ["C", "2i", 0.439, 0.0714, 0.1817], ["C", "2i", 0.4949, 0.2336, 0.2453], ["C", "2i", 0.4858, 0.0445, 0.768], ["O", "2i", 0.2959, 0.4983, 0.4968], ["S", "2i", 0.2275, 0.3293, 0.4613], ["Cl", "2i", 0.0691, 0.9659, 0.2971], ["Cl", "2i", 0.0811, 0.7417, 0.7781]], "relaxed_in": "r²SCAN+rVV10", "starting_structure": "a measured one from the Crystallography Open Database"}, "ground_state": {"method": "r²SCAN+rVV10", "program": "dft", "energy_above_hull_meV_per_atom": 117, "band_gap_eV": 2.51, "magnetic_order": "none"}, "notes_on_the_results": {"notes": ["The gap with spin–orbit coupling is HSE06's, less the 0.01 eV that the coupling takes from the gap in r²SCAN on this structure.", "The remaining notes are on the crystal's structure and ground state.", "Its volume ends 7% smaller than in the measured structure from which it began. The calculation leaves out thermal and zero-point expansion."]}, "run_times": {"this_property": ["HSE06 single point with band energies (74 atoms, 18 k-points, bands at 7 k-points): 64 s on 32 vCPUs (Intel Xeon).", "r²SCAN single point, 2 runs (74 atoms): 15 s (18 k-points) and 39 s (60 k-points) on 16 vCPUs (Intel Xeon).", "r²SCAN single point with band energies, 3 runs (74 atoms, 18 k-points): from 24 s (bands at 15 k-points) to 97 s (bands at 78 k-points) on 16 vCPUs (Intel Xeon), summing to 2.5 min.", "r²SCAN+SOC single point with band energies (74 atoms, 18 k-points, with a search for the band edges over many further k-points): 54 s on 16 vCPUs (Intel Xeon).", "Together these used 1.7 vCPU-hours.", "Of these, the runs added for a study of the band edges with spin–orbit coupling (methods run: r²SCAN, r²SCAN+SOC) used 69 vCPU-minutes.", "A calculation may also rest on runs that weren't added for it."]}}